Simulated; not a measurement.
{"formula": "ScPdAuIn", "space_group": "F-43m", "property": "relaxed structure and formation energy", "method": {"name": "r²SCAN", "program": "our DFT code", "known_error": "On alloys and other crystals with few anions or none in our tests, it missed measured formation enthalpies by 0.05 eV per atom and volumes by 1.5% on average. Its competing phases and elements may have used any of our builds. Put on one zero, their energies agreed within 0.13 meV per atom in nine of ten, but about one magnetic run in fifty ended in another state."}, "notes": ["A learned potential took the relaxation's first steps, and DFT finished it. No distortion of lower symmetry was looked for, except any that an order of spins or orbitals brings, so the crystal may be unstable against one.", "The values with spin–orbit coupling rest on a further run, with no atom moved. All the others leave it out. In our tests on six compounds, our DFT code and VASP differed by 0.01 eV per atom on average in the coupling's effect on the formation energy.", "The hull is built from a list of measured and predicted phases of these elements, in the same method. Most of those were relaxed by a learned potential and then loosely by DFT, which in a few left the potential's cell as it was.", "In our tests the cohesive energies of 22 transition metals missed by 0.4 eV per atom on average, and a compound carries its elements' errors in proportion.", "The states at the Fermi level are averaged over about 0.1 eV.", "The formation energy is relative to hcp Sc (ferromagnetic in r²SCAN, unlike the real metal; the moments lower that metal by about 40 meV per Sc atom), fcc Pd (ferromagnetic in r²SCAN, unlike the real metal; the moments lower that metal by about 10 meV per Pd atom), fcc Au and tetragonal In.", "Our list of phases has no other structure of this formula, so none was compared."], "values": {"formation_energy_eV_per_atom": -0.774, "energy_above_hull_meV_per_atom": 33, "cohesive_energy_eV_per_atom": 4.26, "band_gap_eV": 0.0, "states_at_fermi_level_per_eV_per_atom": 0.48, "unenhanced_sommerfeld_coefficient_mJ_per_K2_per_mol_of_atoms": 1.13, "density_g_per_cm3": 10.54, "volume_Å3_per_atom": 18.24, "magnetic_order": "none", "formation_energy_with_spin_orbit_eV_per_atom": -0.784, "band_gap_with_spin_orbit_eV": 0.0, "states_at_fermi_level_with_spin_orbit_per_eV_per_atom": 0.47, "dimensions_of_bonding": 3, "is_polar": false, "nearest_neighbours_Å": {"Pd–In": 2.87, "Sc–Au": 2.87, "Sc–Pd": 2.87}, "neighbours": {"Sc": "4 Pd at 2.87 Å, 4 Au at 2.87 Å and 6 In at 3.32 Å", "Pd": "4 In at 2.87 Å, 4 Sc at 2.87 Å and 6 Au at 3.32 Å", "Au": "4 Sc at 2.87 Å, 4 In at 2.87 Å and 6 Pd at 3.32 Å", "In": "4 Pd at 2.87 Å, 4 Au at 2.87 Å and 6 Sc at 3.32 Å"}, "lowest_mixture_of_other_formulas": [{"formula": "ScPd2In", "space_group": "Fm-3m", "share_of_atoms": 0.318, "formation_energy_eV_per_atom": -0.882, "structure_is_from": "the Materials Project"}, {"formula": "ScAu2", "space_group": "I4/mmm", "share_of_atoms": 0.307, "formation_energy_eV_per_atom": -0.874, "structure_is_from": "the Materials Project"}, {"formula": "Sc3PdAu2In3", "space_group": "P-62m", "share_of_atoms": 0.204, "formation_energy_eV_per_atom": -0.798, "structure_is_from": "OQMD"}, {"formula": "Pd2In3", "space_group": "P-3m1", "share_of_atoms": 0.171, "formation_energy_eV_per_atom": -0.556, "structure_is_from": "the Materials Project"}], "energy_above_that_mixture_meV_per_atom": 33}, "structure": {"cell": {"a": 6.634}, "sites": [["Sc", "4a", 0, 0, 0], ["Pd", "4c", 0.25, 0.25, 0.25], ["Au", "4d", 0.75, 0.75, 0.75], ["In", "4b", 0.5, 0.5, 0.5]], "relaxed_in": "r²SCAN", "before_relaxation": {"source": "a calculated one from the Open Quantum Materials Database", "space_group": "F-43m", "cell": {"a": 6.688}, "sites": [["Sc", "4a", 0, 0, 0], ["Pd", "4c", 0.25, 0.25, 0.25], ["Au", "4d", 0.75, 0.75, 0.75], ["In", "4b", 0.5, 0.5, 0.5]]}}, "notes_on_the_results": {"notes": ["No lower state came from starting with parallel or opposed spins."]}, "run_times": {"relaxation_and_ground_state": ["The learned potential PET-MAD, first guess at the structure, which DFT may not use (4 atoms): 10 s on 4 vCPUs (AMD EPYC).", "Our DFT code, r²SCAN single point, 8 runs: from 6 s (4 atoms, 5×5×5 k-mesh, spin-polarised) to 20 s (8 atoms, 256 k-points, spin-polarised, light settings) on 4 vCPUs (AMD EPYC), summing to 84 s.", "Our DFT code, r²SCAN relaxation, 2 runs (4 atoms, 4 steps): 9 s (8×8×8 k-mesh) and 20 s (14×14×14 k-mesh) on 4 vCPUs (AMD EPYC).", "Our DFT code, r²SCAN single point with band energies (4 atoms, 9×9×9 k-mesh, bands at 108 k-points): 12 s on 4 vCPUs (AMD EPYC).", "Our DFT code, r²SCAN single point with density of states (4 atoms, 12×12×12 k-mesh): 9 s on 4 vCPUs (AMD EPYC).", "Our DFT code, r²SCAN+SOC single point with density of states (4 atoms, 12×12×12 k-mesh): 12 s on 16 vCPUs (AMD EPYC).", "Together these used 13 vCPU-minutes."]}}